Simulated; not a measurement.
{"formula": "ZnInGaO4", "crystal": "ordered InGaZnO4", "space_group": "R3m", "property": "how much a point defect lowers the lattice thermal conductivity", "of": {"defect": "F between the atoms", "charge": -1, "unpaired_electrons": 0, "masses_amu": {"F": 19.0}, "1e20_per_cm3_as_percent_of_the_atoms": 0.12}, "series": ["Defects between the atoms in ordered InGaZnO4, at a charge of −1, as scatterers of heat", "F between the atoms in ordered InGaZnO4, at each charge, as a scatterer of heat", "F between the atoms in different crystals, at a charge of −1, as a scatterer of heat"], "method": {"programs": "VASP 6.6.1 for the forces, phono3py 4.13 for three-phonon scattering and the Boltzmann equation, FourPhonon 1.3 for four-phonon scattering, and our own scripts for the sum over the three lowest branches, isotope scattering (by Tamura's formula), relaxations, force constants and T-matrix", "steps": ["The defect's spin and starting structure were taken from a separate search of ours in VASP, among several structures.", "It was relaxed in r²SCAN in supercells of 63 and 175 sites, and from r²SCAN's structure in HSE06 and in PBEsol in 63, each at that method's own lattice constants, in a uniform background charge. Its distances and stretching constants are given for the large supercell in r²SCAN, and for the small one in the other two.", "In each of those, force constants were calculated for the guest and its first neighbours, and for any far-moved or spin-bearing atoms and their neighbours, by moves of ±0.02 Å, with symmetry used for equivalent atoms. In r²SCAN's small supercell that was done for the nearest 17 atoms, out to about the second neighbours, and every method takes the outer ones' part from there. HSE06 and PBEsol take the change from the small supercell to the large one from r²SCAN. Further out, to about 9 Å, the change in the force constants comes from the defect's strain and the pure crystal's third-order constants.", "Each phonon's rate of scattering is the T-matrix's, which holds to all orders for one defect in an endless crystal (after Mingo and others, 2010). It's averaged over the defect's orientations, multiplied by the concentration, and added to the phonon's other rates. A rate that is given for a frequency is a weighted mean over the phonons within about 12% of it, each scaled to it as the fourth power (or within about 20% and as the square, for the pure crystal's). So near a sharp resonance it can be far from the rate at that very frequency. Mass and bonds interfere, so their separate parts don't add up to the whole. A resonance here is a frequency at which one scattering channel's phase shift rises through an odd multiple of π/2, where that channel scatters as strongly as it can. It may be sharp or very broad, and is counted only if the shift goes on by at least 0.1π before it falls back. The shifts are found with the crystal's spectrum smoothed over about 0.2% of its highest frequency, so a resonance that needs a sharper feature of that spectrum, such as a flat band's edge, isn't counted. In 200 tests on coarser grids of frequencies and wavevectors, 96% gave the same result within 3%. In the others the lowest resonance moved by up to 60%, or was found on only one grid.", "The pure crystal was relaxed in each method, at 0 K and with no thermal expansion. HSE06's was relaxed in r²SCAN with the hybrid's change in the forces and stress added, as found in a supercell of 63 atoms.", "Its harmonic force constants come from moving each atom by ±0.02 Å, in r²SCAN in a supercell of 224 atoms. HSE06's and PBEsol's are those, plus the method's own difference from r²SCAN in 63 atoms. Each supercell has one k-point, away from Γ, and a cutoff of 420 eV. The dipoles' long-range part has VASP's Born charges in PBEsol, and the electronic permittivity in r²SCAN from our DFT code. It's multiplied by 1.07 in HSE06 and 0.89 in PBEsol, as fitted to their distant force constants.", "Its third- and fourth-order constants were fitted to the forces in small, randomly shaken supercells, in r²SCAN and in PBEsol. HSE06 has no fit of its own. It takes r²SCAN's, with the third order multiplied by 0.97, the ratio of the two methods' cubic forces in one shaken supercell.", "The conductivity is the lattice's alone, with three-phonon, four-phonon and natural isotope scattering, and is a mean over directions unless one is named. Relaxation times were summed over a mesh of 4,761 wavevectors, except in the three lowest branches, which our own script summed over 6,000 distinct ones that crowd towards Γ. There the three- and four-phonon rates are interpolated, with the three-phonon ones near Γ calculated on meshes two and four times as fine. For longer waves than were calculated, both are taken to fall as the square of the frequency. What the full solution of the Boltzmann equation adds to the relaxation times' result was taken from a mesh of 729 wavevectors, and the tunnelling between branches was added."], "known_error": "This method missed our pass mark against measurements at 300 K. For 11 impurities that give few free carriers, r²SCAN's added thermal resistivity is typically off by a factor of 1.6, either way, where the mark was 1.5. The worst three are off by 2.5 to 3, and the conductivity itself typically by 22%. Of 21 pairs of their samples that differ clearly, 15 are in the right order. A twelfth impurity gave no result. No oxide or interstitial is in that check. It's much worse for dopants that give free carriers. For five in Si, 3C-SiC and GaN, the measured added resistivity is typically four times r²SCAN's, and can be far more, probably because the carriers' own scattering is left out. So these values aren't those of a crystal with that many free carriers. The change in the force constants is cut off beyond the nearest atoms, in every method alike. Against r²SCAN's own forces for a frozen sound wave, on ten dopants, that put the bonds' part of the scattering off by about 10% in the middle of the acoustic band, and by a typical factor of 1.5 (2.7 at worst) at the lowest frequencies tested, either way. Against published calculations of 12 defects, r²SCAN's added resistivity is within 40% for nine. For three shallow dopants it's about two to four times smaller than theirs, which we haven't explained."}, "results": {"r²SCAN": {"mean_conductivity_at_300_K_without_free_carriers_W_per_m_K": {"pure": 24.6, "1e17 per cm³": 24.6, "1e18 per cm³": 24.6, "1e19 per cm³": 24.1, "1e20 per cm³": 20.9, "1e21 per cm³": 12.8}, "defects_per_cm3_that_lower_it_by": {"a tenth": 5.7e+19, "half": "over 1e21"}, "with_1e20_defects_per_cm3": {"fall_at_300_K_percent": 15, "added_thermal_resistivity_at_300_K_m_K_per_kW": 7.2, "conductivity_at_300_K_with_part_of_the_scattering_W_per_m_K": {"the change of the bonds alone, as if the guest had no mass": 21.7}, "other_conductivities_W_per_m_K": {"across c, at 300 K": {"pure": 27.8, "with_defects": 23.2}, "along c, at 300 K": {"pure": 18.2, "with_defects": 16.4}, "at 200 K": {"pure": 43.5, "with_defects": 33.9}, "at 400 K": {"pure": 17.2, "with_defects": 15.3}, "at 600 K": {"pure": 10.6, "with_defects": 9.83}, "with boundaries that limit free paths to 20 nm, at 300 K": {"pure": 5.76, "with_defects": 5.03}, "with boundaries that limit free paths to 100 nm, at 300 K": {"pure": 10.4, "with_defects": 8.58}, "with boundaries that limit free paths to 1000 nm, at 300 K": {"pure": 17.0, "with_defects": 13.8}}, "below_which_half_of_the_heat_is_carried_by_relaxation_times_at_300_K": {"frequency_THz": {"pure": 1.7}, "free_path_nm": {"pure": 180}}, "mean_scattering_rates_of_phonons_at_300_K_per_ns": {"0.5 THz": {"by_the_defects": 0.029, "by_their_bonds_alone": 0.028, "in_the_pure_crystal": 1.8}, "1 THz": {"by_the_defects": 0.49, "by_their_bonds_alone": 0.45, "in_the_pure_crystal": 8.0}, "1.5 THz": {"by_the_defects": 3.0, "in_the_pure_crystal": 21}, "2 THz": {"by_the_defects": 17, "by_their_bonds_alone": 9.5, "in_the_pure_crystal": 37}, "3 THz": {"by_the_defects": 44, "by_their_bonds_alone": 41, "in_the_pure_crystal": 130}, "4 THz": {"by_the_defects": 48, "by_their_bonds_alone": 34, "in_the_pure_crystal": 170}}}, "lowest_resonance": {"frequency_THz": 4.1}, "the_guest's_neighbours": [{"to": "3 Ga", "distance_Å": 1.95, "stretching_constant_eV_per_Å2": 6.1}, {"to": "3 O", "distance_Å": 2.24, "stretching_constant_eV_per_Å2": 8.3}, {"to": "3 O", "distance_Å": 2.44, "stretching_constant_eV_per_Å2": 4.0}], "principal_stiffnesses_against_moving_that_atom_alone_eV_per_Å2": {"F": [4.6, 21.5, 21.5]}}, "HSE06": {"mean_conductivity_at_300_K_without_free_carriers_W_per_m_K": {"pure": 25.5, "1e17 per cm³": 25.5, "1e18 per cm³": 25.4, "1e19 per cm³": 24.9, "1e20 per cm³": 21.4, "1e21 per cm³": 13.1}, "defects_per_cm3_that_lower_it_by": {"a tenth": 5.2e+19, "half": "over 1e21"}, "with_1e20_defects_per_cm3": {"fall_at_300_K_percent": 16, "added_thermal_resistivity_at_300_K_m_K_per_kW": 7.5, "conductivity_at_300_K_with_part_of_the_scattering_W_per_m_K": {"the change of the bonds alone, as if the guest had no mass": 22.3}, "other_conductivities_W_per_m_K": {"across c, at 300 K": {"pure": 28.7, "with_defects": 23.6}, "along c, at 300 K": {"pure": 19.1, "with_defects": 17.0}, "at 200 K": {"pure": 44.8, "with_defects": 34.3}, "at 400 K": {"pure": 17.8, "with_defects": 15.6}, "at 600 K": {"pure": 11.0, "with_defects": 10.1}, "with boundaries that limit free paths to 20 nm, at 300 K": {"pure": 5.88, "with_defects": 5.08}, "with boundaries that limit free paths to 100 nm, at 300 K": {"pure": 10.7, "with_defects": 8.68}, "with boundaries that limit free paths to 1000 nm, at 300 K": {"pure": 17.4, "with_defects": 13.9}}, "below_which_half_of_the_heat_is_carried_by_relaxation_times_at_300_K": {"frequency_THz": {"pure": 1.7}, "free_path_nm": {"pure": 180}}, "mean_scattering_rates_of_phonons_at_300_K_per_ns": {"0.5 THz": {"by_the_defects": 0.027, "by_their_bonds_alone": 0.026, "in_the_pure_crystal": 1.7}, "1 THz": {"by_the_defects": 0.47, "by_their_bonds_alone": 0.42, "in_the_pure_crystal": 8.2}, "1.5 THz": {"by_the_defects": 2.9, "by_their_bonds_alone": 2.3, "in_the_pure_crystal": 20}, "2 THz": {"by_the_defects": 17, "by_their_bonds_alone": 9.3, "in_the_pure_crystal": 35}, "3 THz": {"by_the_defects": 52, "by_their_bonds_alone": 49, "in_the_pure_crystal": 120}, "4 THz": {"by_the_defects": 58, "by_their_bonds_alone": 42, "in_the_pure_crystal": 170}}}, "the_guest's_neighbours": [{"to": "3 Ga"}, {"to": "3 O", "distance_Å": 2.23, "stretching_constant_eV_per_Å2": 8.7}, {"to": "3 O"}], "principal_stiffnesses_against_moving_that_atom_alone_eV_per_Å2": {"F": [21.5, 21.7]}}, "PBEsol": {"mean_conductivity_at_300_K_without_free_carriers_W_per_m_K": {"pure": 23.3, "1e17 per cm³": 23.3, "1e18 per cm³": 23.3, "1e19 per cm³": 22.9, "1e20 per cm³": 20.0, "1e21 per cm³": 12.4}, "defects_per_cm3_that_lower_it_by": {"a tenth": 6.3e+19, "half": "over 1e21"}, "with_1e20_defects_per_cm3": {"fall_at_300_K_percent": 14, "added_thermal_resistivity_at_300_K_m_K_per_kW": 7.1, "conductivity_at_300_K_with_part_of_the_scattering_W_per_m_K": {"the change of the bonds alone, as if the guest had no mass": 20.6}, "other_conductivities_W_per_m_K": {"across c, at 300 K": {"pure": 26.2, "with_defects": 22.1}, "along c, at 300 K": {"pure": 17.5, "with_defects": 15.8}, "at 200 K": {"pure": 41.0, "with_defects": 32.4}, "at 400 K": {"pure": 16.3, "with_defects": 14.6}, "at 600 K": {"pure": 10.2, "with_defects": 9.47}, "with boundaries that limit free paths to 20 nm, at 300 K": {"pure": 5.48, "with_defects": 4.8}, "with boundaries that limit free paths to 100 nm, at 300 K": {"pure": 9.81, "with_defects": 8.19}, "with boundaries that limit free paths to 1000 nm, at 300 K": {"pure": 16.0, "with_defects": 13.2}}, "below_which_half_of_the_heat_is_carried_by_relaxation_times_at_300_K": {"frequency_THz": {"pure": 1.6}, "free_path_nm": {"pure": 190}}, "mean_scattering_rates_of_phonons_at_300_K_per_ns": {"0.5 THz": {"by_the_defects": 0.033, "by_their_bonds_alone": 0.032, "in_the_pure_crystal": 1.9}, "1 THz": {"by_the_defects": 0.55, "by_their_bonds_alone": 0.51, "in_the_pure_crystal": 8.4}, "1.5 THz": {"by_the_defects": 3.3, "by_their_bonds_alone": 2.7, "in_the_pure_crystal": 22}, "2 THz": {"by_the_defects": 18, "by_their_bonds_alone": 11, "in_the_pure_crystal": 40}, "3 THz": {"by_the_defects": 36, "by_their_bonds_alone": 34, "in_the_pure_crystal": 120}, "4 THz": {"by_the_defects": 49, "by_their_bonds_alone": 39, "in_the_pure_crystal": 190}}}, "the_guest's_neighbours": [{"to": "3 Ga"}, {"to": "3 O", "distance_Å": 2.24, "stretching_constant_eV_per_Å2": 7.7}, {"to": "3 O"}], "principal_stiffnesses_against_moving_that_atom_alone_eV_per_Å2": {"F": [4.5, 19.6, 19.7]}}}, "structure": {"host": {"cell_in_Å": {"r²SCAN": {"a": 3.317, "c": 25.809}, "HSE06": {"a": 3.313, "c": 25.837}, "PBEsol": {"a": 3.317, "c": 25.791}}, "sites_in_r²SCAN": [["Zn", "3a", 0.0, 0.0, -0.0004], ["In", "3a", 0.0, 0.0, 0.2153], ["Ga", "3a", 0.0, 0.0, 0.4313], ["O", "3a", 0.0, 0.0, 0.0973], ["O", "3a", 0.0, 0.0, 0.3548], ["O", "3a", 0.0, 0.0, 0.507], ["O", "3a", 0.0, 0.0, 0.9232]], "starting_structure": "a calculated one from the Materials Project"}, "the_guest's_place_in_r²SCAN_as_fractions_of_the_cell": [0.667, 0.333, 0.119], "nearby_atoms_in_r²SCAN_in_Å_from_the_guest_with_x_along_a_and_y_in_the_plane_of_a_and_b": [["F", 0.0, 0.0, 0.0], ["Ga", -1.62, 0.94, -0.54], ["Ga", 0.0, -1.87, -0.54], ["Ga", 1.62, 0.94, -0.54], ["O", 0.0, 2.14, -0.66], ["O", 1.85, -1.07, -0.66], ["O", -1.85, -1.07, -0.66], ["O", -1.72, 0.99, 1.42], ["O", 0.0, -1.99, 1.41], ["O", 1.72, 0.99, 1.42], ["In", 0.0, 1.93, 2.43], ["In", 1.67, -0.96, 2.43], ["In", -1.67, -0.96, 2.43], ["O", -1.64, 0.95, -2.5], ["O", 0.0, -1.9, -2.5], ["O", 1.64, 0.95, -2.5], ["O", 0.0, 0.0, 3.49]]}, "notes": {"on all the methods": ["These values are for this defect alone, spread at random, with no clusters or precipitates. The higher concentrations may be far more than the crystal can dissolve.", "A charged defect comes with free carriers or with other defects that balance its charge, and their own scattering is left out, as is any heat that carriers conduct. For a shallow dopant, the free carriers can scatter more than the dopant does.", "The charge's pull on the ions is included only within the supercell. In 16 tests in r²SCAN, carrying it on to 11 Å by Coulomb's law typically raised the added resistivity by about 10% (from −4 to +21%), so it's probably a little low here, unless other charges screen that pull. The rates at the lowest frequencies typically rose by half, and at most nearly threefold, while some others fell. In 56 more tests it moved the lowest resonance by over 10% in about a tenth, and at most by a factor of two.", "In r²SCAN the defect has less symmetry in the small supercell than in the large one. So where HSE06 and PBEsol split neighbours or stiffnesses that are alike in r²SCAN, that's probably their small supercell's doing.", "Spin–orbit coupling is left out.", "In r²SCAN, the added resistivity at 1e20 per cm³ changes by 0.22% without the finest mesh of wavevectors, by relaxation times, and by 2.5% if the second neighbours' own force constants come from the strain alone.", "The real material's atoms are disordered, which scatters phonons strongly. This ordered model conducts much better, so a defect lowers its conductivity by a larger share.", "The pure crystal's own force constants and scattering rates were calculated once beforehand, in 1,491 core-hours, which the runs below leave out.", "VASP prints its BRMIX warning once in a charged cell's first, rough run, since that starts from neutral atoms' density. That one is harmless."]}, "run_times": ["r²SCAN relaxation in VASP (64 atoms): 1,195 s on 16 vCPUs (AMD EPYC).", "r²SCAN force constants in VASP, 3 runs (64 atoms): 1,303 to 4,086 s each on 16 vCPUs (AMD EPYC).", "the change in the force constants, and the supercell's stability, 4 runs: 1 to 2 s each on 4 vCPUs (AMD EPYC, Intel Xeon).", "r²SCAN relaxation in VASP (176 atoms): 1,789 s on 32 vCPUs (AMD EPYC).", "r²SCAN force constants in VASP, 4 runs (176 atoms): 2,328 to 4,354 s each on 32 vCPUs (AMD EPYC, Intel Xeon).", "the T-matrix, and the Boltzmann equation in phono3py, 3 runs: 203 to 281 s each on 16 vCPUs (AMD EPYC, Intel Xeon).", "the scattering's phase shifts, for any resonances, 3 runs: 73 to 95 s each on 16 vCPUs (AMD EPYC).", "HSE06 relaxation in VASP (64 atoms): 1,525 s on 16 vCPUs (AMD EPYC).", "HSE06 force constants in VASP, 4 runs (64 atoms): 1,584 to 2,657 s each on 16 vCPUs (AMD EPYC, Intel Xeon).", "PBEsol relaxation in VASP (64 atoms): 193 s on 16 vCPUs (AMD EPYC).", "PBEsol force constants in VASP (64 atoms): 2,738 s on 16 vCPUs (AMD EPYC)."]}